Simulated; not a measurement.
{"material": "amorphous Mg₀.₇Si₀.₃O₁.₃ on GaN", "family": "amorphous insulators on GaN and silicon carbide", "design": {"channel": "GaN", "host": "Mg", "guest": "Si", "share": 0.3, "nitrogen": 0}, "what": "one periodic stack of amorphous Mg₀.₇Si₀.₃O₁.₃ and GaN(0001), with two interfaces", "formula": "Ga120Mg40H18N120O83Si17", "method": "Quenched from the melt with the learned potential PET-MAD, and partly relaxed in r²SCAN with the channel's inner planes held. The barriers use this stack's line-up, HSE06 edges for the channel, and dielectric-dependent PBE0 edges for the vibrating glass. The channel is two mirrored halves, whose backs are capped with hydrogen and face each other across a gap.", "check_against_measurements": {"summary": "Barriers for holes were compared with 18 photoemission values from three groups, mostly of simple oxides on GaN. A change of insulator within one group's values was 0.63 eV off, against 1.03 eV for predicting no change, but among the metal oxides alone it was hardly better than predicting no change. Barriers for electrons failed the same check (1.6 eV off, no better than no change), and oxynitrides, the interface's own dipole and the other properties are unchecked.", "properties": {"barrier for holes": {"bar": "missed, with an error in a change of 0.63 eV, where 0.5 was allowed and predicting no change gives 1.03", "least_change_taken_as_resolved": "0.65 eV"}}, "failed": {"barrier for electrons": "an error in a change of 1.63 eV, against a bar of 0.50 and 1.60 for predicting no change"}}, "known_limit": "Against 12 measured cases on GaN and SiC, ten of this method's conduction edges were within about 0.8 eV, as often high as low. MgO's was about 3 eV too low, and that of an oxide of Al and Ti 1.5 eV too high. So a change in the barrier for electrons between insulators was no better than predicting none.", "caveats": ["By our own rule, a cell is partly crystallised if its cations' strongest Bragg peak is over half a perfect crystal's. Glassy ones have 0.15 to 0.4 of it, and some lie between.", "The hybrid's gaps of these glasses can miss those of real films by about 2 eV either way. Silica's is 9.9 eV against a measured 8.9 (Afanas'ev and Stesmans, 2000), and MgO's barriers on GaN are 2.3 eV for holes and 0.1 for electrons, against a measured 1.2 and 2.8 (Supardan and colleagues, 2019)."], "why_null": "On GaN, this method put the conduction edge about 3 eV too low for MgO, and 1.5 eV too high for an oxide of Al and Ti, so it gives no barrier for electrons for insulators like those.", "against_photoemission": "This very pair wasn't compared. In the check's MgO on GaN, the insulator's conduction edge over the channel's valence edge is 2.91 eV below one group's measured value, and the barrier for holes is 1.12 eV above one group's measured value. This design may miss by another amount.", "quench_ps": 14.1, "partly_crystallised": false, "strongest_bragg_peak_of_the_cations": 0.232, "barriers_ev": {"electrons": null, "holes": 1.646}, "r2scan_gap_at_one_k_point_ev": 1.215, "largest_force_left_ev_angstrom": 0.085, "structure_from_learned_potential": {"lattice_angstrom": [[9.567, 5.524, 0.0], [-9.567, 5.524, 0.0], [0.0, 0.0, 46.995]], "sites_fractional": [["Ga", 0.0033, 0.5044, 0.5958], ["Ga", 0.1646, 0.8357, 0.5971], ["Ga", 0.9961, 0.0032, 0.5985], ["Ga", 0.1677, 0.3379, 0.5977], ["Ga", 0.3319, 0.6691, 0.5932], ["Ga", 0.3337, 0.174, 0.6009], ["Ga", 0.4976, 0.506, 0.5961], ["Ga", 0.6689, 0.8394, 0.5912], ["Ga", 0.4995, 0.0041, 0.5891], ["Ga", 0.665, 0.3384, 0.5974], ["Ga", 0.8319, 0.6718, 0.5955], ["Ga", 0.836, 0.1755, 0.5995], ["N", 0.1666, 0.6727, 0.5817], ["N", 0.3318, 0.0057, 0.5848], ["N", 0.166, 0.167, 0.5852], ["N", 0.332, 0.5032, 0.582], ["N", 0.499, 0.8374, 0.5812], ["N", 0.4962, 0.3361, 0.5839], ["N", 0.6652, 0.6682, 0.581], ["N", 0.8362, 0.0114, 0.5827], ["N", 0.6671, 0.1714, 0.5836], ["N", 0.8351, 0.5047, 0.5839], ["N", 0.0007, 0.8383, 0.5837], ["N", 0.001, 0.3373, 0.583], ["Ga", 0.1658, 0.6671, 0.5409], ["Ga", 0.3308, 0.0012, 0.5416], ["Ga", 0.1667, 0.1666, 0.543], ["Ga", 0.3329, 0.4991, 0.5411], ["Ga", 0.4996, 0.8326, 0.5396], ["Ga", 0.4988, 0.333, 0.5424], ["Ga", 0.6662, 0.6653, 0.5405], ["Ga", 0.8359, 0.0035, 0.5416], ["Ga", 0.6698, 0.1695, 0.5413], ["Ga", 0.8339, 0.5008, 0.5419], ["Ga", 0.9999, 0.8343, 0.542], ["Ga", 0.0006, 0.3336, 0.542], ["N", 0.0, 0.5, 0.5281], ["N", 0.1667, 0.8333, 0.5281], ["N", 0.0, 0.0, 0.5281], ["N", 0.1667, 0.3333, 0.5281], ["N", 0.3333, 0.6667, 0.5281], ["N", 0.3333, 0.1667, 0.5281], ["N", 0.5, 0.5, 0.5281], ["N", 0.6667, 0.8333, 0.5281], ["N", 0.5, 0.0, 0.5281], ["N", 0.6667, 0.3333, 0.5281], ["N", 0.8333, 0.6667, 0.5281], ["N", 0.8333, 0.1667, 0.5281], ["Ga", 0.0, 0.5, 0.4865], ["Ga", 0.1667, 0.8333, 0.4865], ["Ga", 0.0, 0.0, 0.4865], ["Ga", 0.1667, 0.3333, 0.4865], ["Ga", 0.3333, 0.6667, 0.4865], ["Ga", 0.3333, 0.1667, 0.4865], ["Ga", 0.5, 0.5, 0.4865], ["Ga", 0.6667, 0.8333, 0.4865], ["Ga", 0.5, 0.0, 0.4865], ["Ga", 0.6667, 0.3333, 0.4865], ["Ga", 0.8333, 0.6667, 0.4865], ["Ga", 0.8333, 0.1667, 0.4865], ["N", 0.1667, 0.6667, 0.4729], ["N", 0.3333, 1.0, 0.4729], ["N", 0.1667, 0.1667, 0.4729], ["N", 0.3333, 0.5, 0.4729], ["N", 0.5, 0.8333, 0.4729], ["N", 0.5, 0.3333, 0.4729], ["N", 0.6667, 0.6667, 0.4729], ["N", 0.8333, 1.0, 0.4729], ["N", 0.6667, 0.1667, 0.4729], ["N", 0.8333, 0.5, 0.4729], ["N", 0.0, 0.8333, 0.4729], ["N", 1.0, 0.3333, 0.4729], ["Ga", 0.1667, 0.6667, 0.4312], ["Ga", 0.3333, 1.0, 0.4312], ["Ga", 0.1667, 0.1667, 0.4312], ["Ga", 0.3333, 0.5, 0.4312], ["Ga", 0.5, 0.8333, 0.4312], ["Ga", 0.5, 0.3333, 0.4312], ["Ga", 0.6667, 0.6667, 0.4312], ["Ga", 0.8333, 1.0, 0.4312], ["Ga", 0.6667, 0.1667, 0.4312], ["Ga", 0.8333, 0.5, 0.4312], ["Ga", 0.0, 0.8333, 0.4312], ["Ga", 1.0, 0.3333, 0.4312], ["N", 0.0, 0.5, 0.4176], ["N", 0.1667, 0.8333, 0.4176], ["N", 0.0, 0.0, 0.4176], ["N", 0.1667, 0.3333, 0.4176], ["N", 0.3333, 0.6667, 0.4176], ["N", 0.3333, 0.1667, 0.4176], ["N", 0.5, 0.5, 0.4176], ["N", 0.6667, 0.8333, 0.4176], ["N", 0.5, 0.0, 0.4176], ["N", 0.6667, 0.3333, 0.4176], ["N", 0.8333, 0.6667, 0.4176], ["N", 0.8333, 0.1667, 0.4176], ["Ga", 0.0, 0.5, 0.376], ["Ga", 0.1667, 0.8333, 0.376], ["Ga", 0.0, 0.0, 0.376], ["Ga", 0.1667, 0.3333, 0.376], ["Ga", 0.3333, 0.6667, 0.376], ["Ga", 0.3333, 0.1667, 0.376], ["Ga", 0.5, 0.5, 0.376], ["Ga", 0.6667, 0.8333, 0.376], ["Ga", 0.5, 0.0, 0.376], ["Ga", 0.6667, 0.3333, 0.376], ["Ga", 0.8333, 0.6667, 0.376], ["Ga", 0.8333, 0.1667, 0.376], ["N", 0.1667, 0.6667, 0.3624], ["N", 0.3333, 1.0, 0.3624], ["N", 0.1667, 0.1667, 0.3624], ["N", 0.3333, 0.5, 0.3624], ["N", 0.5, 0.8333, 0.3624], ["N", 0.5, 0.3333, 0.3624], ["N", 0.6667, 0.6667, 0.3624], ["N", 0.8333, 1.0, 0.3624], ["N", 0.6667, 0.1667, 0.3624], ["N", 0.8333, 0.5, 0.3624], ["N", 0.0, 0.8333, 0.3624], ["N", 1.0, 0.3333, 0.3624], ["H", 0.3333, 1.0, 0.3406], ["H", 0.1667, 0.1667, 0.3406], ["H", 0.3333, 0.5, 0.3406], ["H", 0.5, 0.8333, 0.3406], ["H", 0.6667, 0.6667, 0.3406], ["H", 0.6667, 0.1667, 0.3406], ["H", 0.8333, 0.5, 0.3406], ["H", 0.0, 0.8333, 0.3406], ["H", 1.0, 0.3333, 0.3406], ["Ga", 0.0076, 0.496, 0.0], ["Ga", 0.1704, 0.8305, 0.0002], ["Ga", 0.9994, 0.9943, 0.9995], ["Ga", 0.168, 0.3283, 0.9977], ["Ga", 0.3347, 0.6633, 0.9987], ["Ga", 0.3363, 0.1655, 0.0007], ["Ga", 0.5015, 0.4972, 0.0007], ["Ga", 0.6707, 0.8324, 0.0003], ["Ga", 0.5038, 0.999, 0.9997], ["Ga", 0.6673, 0.3298, 0.0029], ["Ga", 0.8399, 0.6631, 0.0008], ["Ga", 0.8372, 0.1632, 0.9988], ["N", 0.1697, 0.6644, 0.014], ["N", 0.3369, 0.9997, 0.0133], ["N", 0.1684, 0.1615, 0.013], ["N", 0.3348, 0.4963, 0.0127], ["N", 0.5024, 0.8313, 0.0134], ["N", 0.5009, 0.3313, 0.0145], ["N", 0.67, 0.6633, 0.0131], ["N", 0.8356, 0.9978, 0.0139], ["N", 0.6702, 0.1646, 0.0137], ["N", 0.8372, 0.4952, 0.0137], ["N", 0.0032, 0.8303, 0.0141], ["N", 0.0026, 0.3286, 0.0136], ["Ga", 0.1673, 0.6664, 0.0552], ["Ga", 0.3338, 0.9999, 0.0551], ["Ga", 0.1666, 0.1663, 0.0548], ["Ga", 0.3328, 0.4994, 0.0546], ["Ga", 0.5, 0.8328, 0.0549], ["Ga", 0.4997, 0.3331, 0.056], ["Ga", 0.6672, 0.6666, 0.0551], ["Ga", 0.8338, 0.0001, 0.0552], ["Ga", 0.6675, 0.1657, 0.0553], ["Ga", 0.8347, 0.4998, 0.0555], ["Ga", 0.0008, 0.8336, 0.0553], ["Ga", 0.0004, 0.3324, 0.0548], ["N", 0.0, 0.5, 0.0689], ["N", 0.1667, 0.8333, 0.0689], ["N", 0.0, 0.0, 0.0689], ["N", 0.1667, 0.3333, 0.0689], ["N", 0.3333, 0.6667, 0.0689], ["N", 0.3333, 0.1667, 0.0689], ["N", 0.5, 0.5, 0.0689], ["N", 0.6667, 0.8333, 0.0689], ["N", 0.5, 0.0, 0.0689], ["N", 0.6667, 0.3333, 0.0689], ["N", 0.8333, 0.6667, 0.0689], ["N", 0.8333, 0.1667, 0.0689], ["Ga", 0.0, 0.5, 0.1105], ["Ga", 0.1667, 0.8333, 0.1105], ["Ga", 0.0, 0.0, 0.1105], ["Ga", 0.1667, 0.3333, 0.1105], ["Ga", 0.3333, 0.6667, 0.1105], ["Ga", 0.3333, 0.1667, 0.1105], ["Ga", 0.5, 0.5, 0.1105], ["Ga", 0.6667, 0.8333, 0.1105], ["Ga", 0.5, 0.0, 0.1105], ["Ga", 0.6667, 0.3333, 0.1105], ["Ga", 0.8333, 0.6667, 0.1105], ["Ga", 0.8333, 0.1667, 0.1105], ["N", 0.1667, 0.6667, 0.1242], ["N", 0.3333, 1.0, 0.1242], ["N", 0.1667, 0.1667, 0.1242], ["N", 0.3333, 0.5, 0.1242], ["N", 0.5, 0.8333, 0.1242], ["N", 0.5, 0.3333, 0.1242], ["N", 0.6667, 0.6667, 0.1242], ["N", 0.8333, 1.0, 0.1242], ["N", 0.6667, 0.1667, 0.1242], ["N", 0.8333, 0.5, 0.1242], ["N", 0.0, 0.8333, 0.1242], ["N", 1.0, 0.3333, 0.1242], ["Ga", 0.1667, 0.6667, 0.1658], ["Ga", 0.3333, 1.0, 0.1658], ["Ga", 0.1667, 0.1667, 0.1658], ["Ga", 0.3333, 0.5, 0.1658], ["Ga", 0.5, 0.8333, 0.1658], ["Ga", 0.5, 0.3333, 0.1658], ["Ga", 0.6667, 0.6667, 0.1658], ["Ga", 0.8333, 1.0, 0.1658], ["Ga", 0.6667, 0.1667, 0.1658], ["Ga", 0.8333, 0.5, 0.1658], ["Ga", 0.0, 0.8333, 0.1658], ["Ga", 1.0, 0.3333, 0.1658], ["N", 0.0, 0.5, 0.1794], ["N", 0.1667, 0.8333, 0.1794], ["N", 0.0, 0.0, 0.1794], ["N", 0.1667, 0.3333, 0.1794], ["N", 0.3333, 0.6667, 0.1794], ["N", 0.3333, 0.1667, 0.1794], ["N", 0.5, 0.5, 0.1794], ["N", 0.6667, 0.8333, 0.1794], ["N", 0.5, 0.0, 0.1794], ["N", 0.6667, 0.3333, 0.1794], ["N", 0.8333, 0.6667, 0.1794], ["N", 0.8333, 0.1667, 0.1794], ["Ga", 0.0, 0.5, 0.2211], ["Ga", 0.1667, 0.8333, 0.2211], ["Ga", 0.0, 0.0, 0.2211], ["Ga", 0.1667, 0.3333, 0.2211], ["Ga", 0.3333, 0.6667, 0.2211], ["Ga", 0.3333, 0.1667, 0.2211], ["Ga", 0.5, 0.5, 0.2211], ["Ga", 0.6667, 0.8333, 0.2211], ["Ga", 0.5, 0.0, 0.2211], ["Ga", 0.6667, 0.3333, 0.2211], ["Ga", 0.8333, 0.6667, 0.2211], ["Ga", 0.8333, 0.1667, 0.2211], ["N", 0.1667, 0.6667, 0.2347], ["N", 0.3333, 1.0, 0.2347], ["N", 0.1667, 0.1667, 0.2347], ["N", 0.3333, 0.5, 0.2347], ["N", 0.5, 0.8333, 0.2347], ["N", 0.5, 0.3333, 0.2347], ["N", 0.6667, 0.6667, 0.2347], ["N", 0.8333, 1.0, 0.2347], ["N", 0.6667, 0.1667, 0.2347], ["N", 0.8333, 0.5, 0.2347], ["N", 0.0, 0.8333, 0.2347], ["N", 1.0, 0.3333, 0.2347], ["H", 0.3333, 1.0, 0.2564], ["H", 0.1667, 0.1667, 0.2564], ["H", 0.3333, 0.5, 0.2564], ["H", 0.5, 0.8333, 0.2564], ["H", 0.6667, 0.6667, 0.2564], ["H", 0.6667, 0.1667, 0.2564], ["H", 0.8333, 0.5, 0.2564], ["H", 0.0, 0.8333, 0.2564], ["H", 1.0, 0.3333, 0.2564], ["Mg", 0.0061, 0.3141, 0.9371], ["O", 0.5818, 0.1124, 0.9055], ["O", 0.4719, 0.5432, 0.8804], ["O", 0.1979, 0.6855, 0.6796], ["Si", 0.0451, 0.2829, 0.722], ["Mg", 0.3297, 0.4192, 0.6613], ["O", 0.6059, 0.8789, 0.9081], ["O", 0.2143, 0.5992, 0.8073], ["Mg", 0.7109, 0.7623, 0.8078], ["O", 0.8241, 0.3498, 0.9169], ["Mg", 0.2142, 0.7859, 0.8812], ["O", 0.5713, 0.8269, 0.8088], ["Mg", 0.4407, 0.354, 0.8767], ["O", 0.0077, 0.9446, 0.8714], ["O", 0.1002, 0.3707, 0.6923], ["O", 0.2329, 0.2046, 0.8797], ["Si", 0.899, 0.5478, 0.845], ["O", 0.6719, 0.5347, 0.69], ["O", 0.7364, 0.8112, 0.6771], ["O", 0.847, 0.6527, 0.9612], ["Mg", 0.969, 0.736, 0.7401], ["Si", 0.5117, 0.3347, 0.9478], ["Mg", 0.9105, 0.7194, 0.8857], ["Mg", 0.068, 0.2478, 0.8792], ["Si", 0.3435, 0.9921, 0.7905], ["O", 0.4032, 0.9202, 0.7661], ["O", 0.3316, 0.1741, 0.6402], ["O", 0.7892, 0.7485, 0.9111], ["O", 0.8279, 0.1529, 0.9597], ["O", 0.9684, 0.9199, 0.7439], ["O", 0.527, 0.4809, 0.9604], ["O", 0.5095, 0.0078, 0.9604], ["O", 0.9459, 0.7002, 0.6938], ["O", 0.697, 0.124, 0.8116], ["O", 0.4253, 0.9127, 0.7124], ["Mg", 0.7153, 0.2521, 0.6614], ["O", 0.7398, 0.8295, 0.8524], ["O", 0.2815, 0.6805, 0.8627], ["Mg", 0.288, 0.527, 0.8789], ["O", 0.3357, 0.6753, 0.9601], ["Si", 0.9049, 0.9451, 0.846], ["O", 0.975, 0.6396, 0.7793], ["O", 0.6134, 0.1736, 0.7321], ["O", 0.9206, 0.1125, 0.7196], ["O", 0.3466, 0.2955, 0.6891], ["O", 0.1843, 0.2828, 0.734], ["Mg", 0.0103, 0.8252, 0.9418], ["O", 0.4937, 0.5243, 0.6351], ["O", 0.993, 0.4717, 0.8481], ["Si", 0.3108, 0.8276, 0.7379], ["Si", 0.3453, 0.3222, 0.7249], ["Mg", 0.4274, 0.0604, 0.8488], ["O", 0.9062, 0.0931, 0.8435], ["O", 0.8433, 0.2195, 0.6369], ["O", 0.9845, 0.9739, 0.9606], ["O", 0.1746, 0.3881, 0.8469], ["O", 0.8217, 0.4036, 0.6898], ["Mg", 0.5302, 0.2579, 0.7578], ["O", 0.9787, 0.1367, 0.9136], ["O", 0.6598, 0.3503, 0.6353], ["Si", 0.5405, 0.0753, 0.7046], ["O", 0.2561, 0.6627, 0.7409], ["Mg", 0.6651, 0.3086, 0.8898], ["O", 0.8004, 0.6857, 0.6343], ["O", 0.9985, 0.7146, 0.8449], ["O", 0.4778, 0.147, 0.6824], ["Si", 0.1898, 0.678, 0.6458], ["O", 0.9451, 0.9619, 0.6364], ["Mg", 0.5027, 0.8307, 0.9463], ["Mg", 0.3738, 0.757, 0.8271], ["Mg", 0.5036, 0.702, 0.6523], ["O", 0.3635, 0.8653, 0.9121], ["Mg", 0.6182, 0.9757, 0.7812], ["O", 0.1923, 0.9637, 0.7809], ["O", 0.6599, 0.0757, 0.6846], ["O", 0.176, 0.8436, 0.7304], ["Mg", 0.1723, 0.6664, 0.9423], ["Si", 0.1709, 0.0397, 0.8848], ["O", 0.4178, 0.5962, 0.686], ["Mg", 0.1274, 0.142, 0.9391], ["Si", 0.8178, 0.545, 0.6996], ["O", 0.6684, 0.8233, 0.9608], ["O", 0.0494, 0.6843, 0.9087], ["O", 0.5177, 0.9523, 0.8617], ["O", 0.7166, 0.3728, 0.7738], ["Si", 0.8018, 0.538, 0.7841], ["O", 0.1759, 0.8347, 0.961], ["O", 0.5469, 0.2621, 0.8538], ["Si", 0.1141, 0.4618, 0.8267], ["Mg", 0.2498, 0.5762, 0.7039], ["Mg", 0.6886, 0.6669, 0.946], ["O", 0.2551, 0.9755, 0.8693], ["O", 0.329, 0.9098, 0.8193], ["Mg", 0.8046, 0.3483, 0.735], ["Mg", 0.6744, 0.976, 0.8395], ["Mg", 0.135, 0.8267, 0.6854], ["O", 0.3366, 0.6945, 0.6327], ["O", 0.1741, 0.3484, 0.6357], ["Mg", 0.7523, 0.9755, 0.6949], ["O", 0.3556, 0.1932, 0.7385], ["O", 0.0143, 0.4952, 0.9607], ["Mg", 0.6309, 0.7276, 0.8868], ["Mg", 0.9827, 0.4837, 0.8935], ["O", 0.1541, 0.3037, 0.96], ["O", 0.1164, 0.4267, 0.9026], ["Mg", 0.1012, 0.5273, 0.7716], ["O", 0.5284, 0.3391, 0.914], ["Si", 0.3329, 0.1498, 0.6741], ["O", 0.9906, 0.3662, 0.7417], ["O", 0.7914, 0.4842, 0.8187], ["Mg", 0.8458, 0.4855, 0.9461], ["O", 0.4628, 0.1539, 0.7935], ["O", 0.2009, 0.0227, 0.6885], ["O", 0.706, 0.8633, 0.7305], ["O", 0.8255, 0.0329, 0.7734], ["O", 0.1656, 0.0015, 0.9184], ["Mg", 0.0206, 0.3528, 0.654], ["Mg", 0.0541, 0.8181, 0.8078], ["O", 0.8247, 0.5389, 0.7342], ["Mg", 0.6456, 0.2717, 0.8154], ["O", 0.0553, 0.5313, 0.6346], ["Mg", 0.5887, 0.6368, 0.7107], ["Mg", 0.6478, 0.5042, 0.6504], ["O", 0.0166, 0.3645, 0.8004], ["Mg", 0.8932, 0.1718, 0.8051], ["Si", 0.5175, 0.9511, 0.8962], ["O", 0.4663, 0.4698, 0.7342], ["O", 0.7294, 0.6316, 0.7834], ["Si", 0.8562, 0.973, 0.7446], ["Mg", 0.6836, 0.1777, 0.9416], ["Si", 0.7996, 0.8275, 0.6457], ["Mg", 0.1747, 0.0214, 0.74], ["O", 0.9274, 0.8924, 0.8155], ["O", 0.37, 0.1905, 0.9591], ["O", 0.1717, 0.8103, 0.6361], ["O", 0.651, 0.3294, 0.9616], ["O", 0.8135, 0.5105, 0.8745], ["Mg", 0.3357, 0.9929, 0.9403], ["O", 0.6668, 0.8347, 0.6298], ["Mg", 0.8316, 0.9884, 0.9377]]}, "structure_after_r2scan": {"lattice_angstrom": [[9.567, 5.524, 0.0], [-9.567, 5.524, 0.0], [0.0, 0.0, 46.995]], "sites_fractional": [["Ga", 0.0017, 0.5026, 0.5962], ["Ga", 0.1631, 0.8329, 0.5973], ["Ga", 0.9937, 0.0009, 0.5988], ["Ga", 0.1656, 0.3358, 0.5981], ["Ga", 0.3307, 0.6673, 0.5942], ["Ga", 0.332, 0.1728, 0.6008], ["Ga", 0.4962, 0.5046, 0.5965], ["Ga", 0.6664, 0.8373, 0.592], ["Ga", 0.4982, 0.0027, 0.5898], ["Ga", 0.6637, 0.3363, 0.5976], ["Ga", 0.8307, 0.6708, 0.596], ["Ga", 0.8333, 0.1728, 0.5999], ["N", 0.1659, 0.6705, 0.5818], ["N", 0.3303, 0.0042, 0.5849], ["N", 0.1639, 0.1652, 0.5852], ["N", 0.3306, 0.5018, 0.5824], ["N", 0.4967, 0.8356, 0.5816], ["N", 0.4952, 0.335, 0.5839], ["N", 0.664, 0.6671, 0.5813], ["N", 0.8336, 0.0088, 0.5828], ["N", 0.6657, 0.1698, 0.5836], ["N", 0.8341, 0.504, 0.584], ["N", 0.9997, 0.8369, 0.5838], ["N", 0.9988, 0.3352, 0.5833], ["Ga", 0.1659, 0.6667, 0.5411], ["Ga", 0.3307, 0.0011, 0.5418], ["Ga", 0.1662, 0.1664, 0.5431], ["Ga", 0.3328, 0.4991, 0.5415], ["Ga", 0.4993, 0.8323, 0.54], ["Ga", 0.4988, 0.3332, 0.5425], ["Ga", 0.6661, 0.6652, 0.5408], ["Ga", 0.8354, 0.0032, 0.5418], ["Ga", 0.6695, 0.1692, 0.5415], ["Ga", 0.8339, 0.5008, 0.5422], ["Ga", 0.9996, 0.8341, 0.5422], ["Ga", 0.0003, 0.3334, 0.5423], ["N", 0.0, 0.5, 0.5281], ["N", 0.1667, 0.8333, 0.5281], ["N", 0.0, 0.0, 0.5281], ["N", 0.1667, 0.3333, 0.5281], ["N", 0.3333, 0.6667, 0.5281], ["N", 0.3333, 0.1667, 0.5281], ["N", 0.5, 0.5, 0.5281], ["N", 0.6667, 0.8333, 0.5281], ["N", 0.5, 0.0, 0.5281], ["N", 0.6667, 0.3333, 0.5281], ["N", 0.8333, 0.6667, 0.5281], ["N", 0.8333, 0.1667, 0.5281], ["Ga", 0.0, 0.5, 0.4865], ["Ga", 0.1667, 0.8333, 0.4865], ["Ga", 0.0, 0.0, 0.4865], ["Ga", 0.1667, 0.3333, 0.4865], ["Ga", 0.3333, 0.6667, 0.4865], ["Ga", 0.3333, 0.1667, 0.4865], ["Ga", 0.5, 0.5, 0.4865], ["Ga", 0.6667, 0.8333, 0.4865], ["Ga", 0.5, 0.0, 0.4865], ["Ga", 0.6667, 0.3333, 0.4865], ["Ga", 0.8333, 0.6667, 0.4865], ["Ga", 0.8333, 0.1667, 0.4865], ["N", 0.1667, 0.6667, 0.4729], ["N", 0.3333, 1.0, 0.4729], ["N", 0.1667, 0.1667, 0.4729], ["N", 0.3333, 0.5, 0.4729], ["N", 0.5, 0.8333, 0.4729], ["N", 0.5, 0.3333, 0.4729], ["N", 0.6667, 0.6667, 0.4729], ["N", 0.8333, 1.0, 0.4729], ["N", 0.6667, 0.1667, 0.4729], ["N", 0.8333, 0.5, 0.4729], ["N", 0.0, 0.8333, 0.4729], ["N", 1.0, 0.3333, 0.4729], ["Ga", 0.1667, 0.6667, 0.4312], ["Ga", 0.3333, 1.0, 0.4312], ["Ga", 0.1667, 0.1667, 0.4312], ["Ga", 0.3333, 0.5, 0.4312], ["Ga", 0.5, 0.8333, 0.4312], ["Ga", 0.5, 0.3333, 0.4312], ["Ga", 0.6667, 0.6667, 0.4312], ["Ga", 0.8333, 1.0, 0.4312], ["Ga", 0.6667, 0.1667, 0.4312], ["Ga", 0.8333, 0.5, 0.4312], ["Ga", 0.0, 0.8333, 0.4312], ["Ga", 1.0, 0.3333, 0.4312], ["N", 0.0, 0.5, 0.4176], ["N", 0.1667, 0.8333, 0.4176], ["N", 0.0, 0.0, 0.4176], ["N", 0.1667, 0.3333, 0.4176], ["N", 0.3333, 0.6667, 0.4176], ["N", 0.3333, 0.1667, 0.4176], ["N", 0.5, 0.5, 0.4176], ["N", 0.6667, 0.8333, 0.4176], ["N", 0.5, 0.0, 0.4176], ["N", 0.6667, 0.3333, 0.4176], ["N", 0.8333, 0.6667, 0.4176], ["N", 0.8333, 0.1667, 0.4176], ["Ga", 0.0, 0.5, 0.376], ["Ga", 0.1667, 0.8333, 0.376], ["Ga", 0.0, 0.0, 0.376], ["Ga", 0.1667, 0.3333, 0.376], ["Ga", 0.3333, 0.6667, 0.376], ["Ga", 0.3333, 0.1667, 0.376], ["Ga", 0.5, 0.5, 0.376], ["Ga", 0.6667, 0.8333, 0.376], ["Ga", 0.5, 0.0, 0.376], ["Ga", 0.6667, 0.3333, 0.376], ["Ga", 0.8333, 0.6667, 0.376], ["Ga", 0.8333, 0.1667, 0.376], ["N", 0.1667, 0.6667, 0.3624], ["N", 0.3333, 1.0, 0.3624], ["N", 0.1667, 0.1667, 0.3624], ["N", 0.3333, 0.5, 0.3624], ["N", 0.5, 0.8333, 0.3624], ["N", 0.5, 0.3333, 0.3624], ["N", 0.6667, 0.6667, 0.3624], ["N", 0.8333, 1.0, 0.3624], ["N", 0.6667, 0.1667, 0.3624], ["N", 0.8333, 0.5, 0.3624], ["N", 0.0, 0.8333, 0.3624], ["N", 1.0, 0.3333, 0.3624], ["H", 0.3333, 1.0, 0.3406], ["H", 0.1667, 0.1667, 0.3406], ["H", 0.3333, 0.5, 0.3406], ["H", 0.5, 0.8333, 0.3406], ["H", 0.6667, 0.6667, 0.3406], ["H", 0.6667, 0.1667, 0.3406], ["H", 0.8333, 0.5, 0.3406], ["H", 0.0, 0.8333, 0.3406], ["H", 1.0, 0.3333, 0.3406], ["Ga", 0.0067, 0.4963, 0.0003], ["Ga", 0.1696, 0.831, 0.0005], ["Ga", 0.9982, 0.9943, 0.9996], ["Ga", 0.1667, 0.3279, 0.998], ["Ga", 0.3332, 0.6627, 0.9995], ["Ga", 0.336, 0.1661, 0.0009], ["Ga", 0.5009, 0.4975, 0.0013], ["Ga", 0.67, 0.832, 0.001], ["Ga", 0.503, 0.9994, 0.0007], ["Ga", 0.6669, 0.3306, 0.0032], ["Ga", 0.8394, 0.6633, 0.0011], ["Ga", 0.8364, 0.1632, 0.9993], ["N", 0.1688, 0.6649, 0.0143], ["N", 0.336, 0.0002, 0.0137], ["N", 0.1679, 0.1613, 0.0132], ["N", 0.3339, 0.4958, 0.013], ["N", 0.5018, 0.8312, 0.0138], ["N", 0.5005, 0.3315, 0.0149], ["N", 0.6699, 0.6631, 0.0136], ["N", 0.8351, 0.998, 0.0142], ["N", 0.67, 0.1656, 0.0141], ["N", 0.8368, 0.4955, 0.014], ["N", 0.0026, 0.8307, 0.0142], ["N", 0.0021, 0.3289, 0.0138], ["Ga", 0.167, 0.6665, 0.0553], ["Ga", 0.3336, 0.0, 0.0552], ["Ga", 0.1664, 0.1662, 0.0547], ["Ga", 0.3325, 0.4992, 0.0547], ["Ga", 0.4999, 0.8328, 0.055], ["Ga", 0.4995, 0.333, 0.056], ["Ga", 0.6672, 0.6665, 0.0552], ["Ga", 0.8339, 0.0002, 0.0552], ["Ga", 0.6676, 0.1659, 0.0554], ["Ga", 0.8347, 0.4999, 0.0555], ["Ga", 0.0007, 0.8337, 0.0552], ["Ga", 0.0003, 0.3325, 0.0548], ["N", 0.0, 0.5, 0.0689], ["N", 0.1667, 0.8333, 0.0689], ["N", 0.0, 0.0, 0.0689], ["N", 0.1667, 0.3333, 0.0689], ["N", 0.3333, 0.6667, 0.0689], ["N", 0.3333, 0.1667, 0.0689], ["N", 0.5, 0.5, 0.0689], ["N", 0.6667, 0.8333, 0.0689], ["N", 0.5, 0.0, 0.0689], ["N", 0.6667, 0.3333, 0.0689], ["N", 0.8333, 0.6667, 0.0689], ["N", 0.8333, 0.1667, 0.0689], ["Ga", 0.0, 0.5, 0.1105], ["Ga", 0.1667, 0.8333, 0.1105], ["Ga", 0.0, 0.0, 0.1105], ["Ga", 0.1667, 0.3333, 0.1105], ["Ga", 0.3333, 0.6667, 0.1105], ["Ga", 0.3333, 0.1667, 0.1105], ["Ga", 0.5, 0.5, 0.1105], ["Ga", 0.6667, 0.8333, 0.1105], ["Ga", 0.5, 0.0, 0.1105], ["Ga", 0.6667, 0.3333, 0.1105], ["Ga", 0.8333, 0.6667, 0.1105], ["Ga", 0.8333, 0.1667, 0.1105], ["N", 0.1667, 0.6667, 0.1242], ["N", 0.3333, 1.0, 0.1242], ["N", 0.1667, 0.1667, 0.1242], ["N", 0.3333, 0.5, 0.1242], ["N", 0.5, 0.8333, 0.1242], ["N", 0.5, 0.3333, 0.1242], ["N", 0.6667, 0.6667, 0.1242], ["N", 0.8333, 1.0, 0.1242], ["N", 0.6667, 0.1667, 0.1242], ["N", 0.8333, 0.5, 0.1242], ["N", 0.0, 0.8333, 0.1242], ["N", 1.0, 0.3333, 0.1242], ["Ga", 0.1667, 0.6667, 0.1658], ["Ga", 0.3333, 1.0, 0.1658], ["Ga", 0.1667, 0.1667, 0.1658], ["Ga", 0.3333, 0.5, 0.1658], ["Ga", 0.5, 0.8333, 0.1658], ["Ga", 0.5, 0.3333, 0.1658], ["Ga", 0.6667, 0.6667, 0.1658], ["Ga", 0.8333, 1.0, 0.1658], ["Ga", 0.6667, 0.1667, 0.1658], ["Ga", 0.8333, 0.5, 0.1658], ["Ga", 0.0, 0.8333, 0.1658], ["Ga", 1.0, 0.3333, 0.1658], ["N", 0.0, 0.5, 0.1794], ["N", 0.1667, 0.8333, 0.1794], ["N", 0.0, 0.0, 0.1794], ["N", 0.1667, 0.3333, 0.1794], ["N", 0.3333, 0.6667, 0.1794], ["N", 0.3333, 0.1667, 0.1794], ["N", 0.5, 0.5, 0.1794], ["N", 0.6667, 0.8333, 0.1794], ["N", 0.5, 0.0, 0.1794], ["N", 0.6667, 0.3333, 0.1794], ["N", 0.8333, 0.6667, 0.1794], ["N", 0.8333, 0.1667, 0.1794], ["Ga", 0.0, 0.5, 0.2211], ["Ga", 0.1667, 0.8333, 0.2211], ["Ga", 0.0, 0.0, 0.2211], ["Ga", 0.1667, 0.3333, 0.2211], ["Ga", 0.3333, 0.6667, 0.2211], ["Ga", 0.3333, 0.1667, 0.2211], ["Ga", 0.5, 0.5, 0.2211], ["Ga", 0.6667, 0.8333, 0.2211], ["Ga", 0.5, 0.0, 0.2211], ["Ga", 0.6667, 0.3333, 0.2211], ["Ga", 0.8333, 0.6667, 0.2211], ["Ga", 0.8333, 0.1667, 0.2211], ["N", 0.1667, 0.6667, 0.2347], ["N", 0.3333, 1.0, 0.2347], ["N", 0.1667, 0.1667, 0.2347], ["N", 0.3333, 0.5, 0.2347], ["N", 0.5, 0.8333, 0.2347], ["N", 0.5, 0.3333, 0.2347], ["N", 0.6667, 0.6667, 0.2347], ["N", 0.8333, 1.0, 0.2347], ["N", 0.6667, 0.1667, 0.2347], ["N", 0.8333, 0.5, 0.2347], ["N", 0.0, 0.8333, 0.2347], ["N", 1.0, 0.3333, 0.2347], ["H", 0.3333, 1.0, 0.2564], ["H", 0.1667, 0.1667, 0.2564], ["H", 0.3333, 0.5, 0.2564], ["H", 0.5, 0.8333, 0.2564], ["H", 0.6667, 0.6667, 0.2564], ["H", 0.6667, 0.1667, 0.2564], ["H", 0.8333, 0.5, 0.2564], ["H", 0.0, 0.8333, 0.2564], ["H", 1.0, 0.3333, 0.2564], ["Mg", 0.0025, 0.3126, 0.9374], ["O", 0.5659, 0.1128, 0.9082], ["O", 0.4721, 0.547, 0.8819], ["O", 0.1914, 0.6787, 0.68], ["Si", 0.0313, 0.278, 0.7232], ["Mg", 0.3267, 0.4076, 0.6609], ["O", 0.6127, 0.89, 0.911], ["O", 0.2078, 0.5995, 0.8081], ["Mg", 0.7034, 0.7609, 0.8097], ["O", 0.8221, 0.3466, 0.9177], ["Mg", 0.2147, 0.7857, 0.8825], ["O", 0.5654, 0.8238, 0.8107], ["Mg", 0.4403, 0.3571, 0.8775], ["O", 0.0069, 0.9464, 0.8719], ["O", 0.0809, 0.3616, 0.6931], ["O", 0.2326, 0.2054, 0.8808], ["Si", 0.8931, 0.5424, 0.8457], ["O", 0.6605, 0.5282, 0.6895], ["O", 0.7316, 0.8087, 0.6774], ["O", 0.8463, 0.6525, 0.9617], ["Mg", 0.9537, 0.7241, 0.7402], ["Si", 0.5118, 0.3366, 0.9484], ["Mg", 0.9064, 0.7178, 0.8858], ["Mg", 0.0663, 0.2481, 0.8794], ["Si", 0.3419, 0.9911, 0.7924], ["O", 0.392, 0.9137, 0.7672], ["O", 0.335, 0.187, 0.6399], ["O", 0.7894, 0.7507, 0.9119], ["O", 0.8254, 0.1521, 0.9604], ["O", 0.9534, 0.9084, 0.7472], ["O", 0.5258, 0.4815, 0.9614], ["O", 0.5084, 0.0077, 0.9617], ["O", 0.9361, 0.6901, 0.6953], ["O", 0.6893, 0.122, 0.8131], ["O", 0.4137, 0.9086, 0.7133], ["Mg", 0.709, 0.2457, 0.6623], ["O", 0.7379, 0.8351, 0.8546], ["O", 0.2829, 0.6829, 0.8638], ["Mg", 0.2872, 0.5286, 0.8798], ["O", 0.3332, 0.674, 0.9613], ["Si", 0.9022, 0.9493, 0.8473], ["O", 0.9621, 0.6303, 0.7794], ["O", 0.5944, 0.1725, 0.7327], ["O", 0.9136, 0.1051, 0.7215], ["O", 0.3278, 0.2803, 0.6899], ["O", 0.1788, 0.2947, 0.7351], ["Mg", 0.009, 0.8253, 0.9418], ["O", 0.4909, 0.5203, 0.6356], ["O", 0.9915, 0.4714, 0.8489], ["Si", 0.3009, 0.8228, 0.739], ["Si", 0.3265, 0.3035, 0.7254], ["Mg", 0.43, 0.0615, 0.8516], ["O", 0.9063, 0.0986, 0.8451], ["O", 0.8363, 0.2116, 0.6375], ["O", 0.9803, 0.9723, 0.9609], ["O", 0.1754, 0.3911, 0.8477], ["O", 0.8079, 0.395, 0.6912], ["Mg", 0.5127, 0.2687, 0.7572], ["O", 0.9749, 0.1368, 0.9139], ["O", 0.6591, 0.3465, 0.6354], ["Si", 0.5282, 0.0716, 0.7055], ["O", 0.248, 0.6577, 0.7414], ["Mg", 0.6622, 0.3086, 0.8906], ["O", 0.7974, 0.6838, 0.6347], ["O", 0.9871, 0.7099, 0.8451], ["O", 0.4661, 0.1391, 0.6821], ["Si", 0.186, 0.6732, 0.6463], ["O", 0.9387, 0.9604, 0.6363], ["Mg", 0.5003, 0.8299, 0.9479], ["Mg", 0.3702, 0.7531, 0.8276], ["Mg", 0.4999, 0.6938, 0.6545], ["O", 0.362, 0.86, 0.914], ["Mg", 0.6063, 0.9717, 0.7833], ["O", 0.1834, 0.9511, 0.7858], ["O", 0.651, 0.0713, 0.6865], ["O", 0.1642, 0.8378, 0.7322], ["Mg", 0.1726, 0.6668, 0.9427], ["Si", 0.1698, 0.04, 0.8853], ["O", 0.4074, 0.58, 0.6878], ["Mg", 0.1215, 0.1405, 0.939], ["Si", 0.8037, 0.5362, 0.7003], ["O", 0.6652, 0.8194, 0.9618], ["O", 0.0455, 0.6835, 0.9095], ["O", 0.5218, 0.9565, 0.8646], ["O", 0.7023, 0.3676, 0.7748], ["Si", 0.7904, 0.5306, 0.7855], ["O", 0.1753, 0.8357, 0.9615], ["O", 0.5431, 0.2631, 0.8551], ["Si", 0.1114, 0.4607, 0.8273], ["Mg", 0.2381, 0.5656, 0.7045], ["Mg", 0.6876, 0.666, 0.9465], ["O", 0.2538, 0.9737, 0.8706], ["O", 0.3539, 0.9217, 0.821], ["Mg", 0.787, 0.3412, 0.7363], ["Mg", 0.6689, 0.9755, 0.8407], ["Mg", 0.1254, 0.8162, 0.6869], ["O", 0.3338, 0.6887, 0.6338], ["O", 0.1696, 0.3452, 0.6361], ["Mg", 0.7429, 0.969, 0.6962], ["O", 0.3251, 0.1696, 0.7392], ["O", 0.0131, 0.4962, 0.9612], ["Mg", 0.6297, 0.7322, 0.8884], ["Mg", 0.9803, 0.4819, 0.8939], ["O", 0.1494, 0.3006, 0.9605], ["O", 0.1153, 0.4281, 0.9036], ["Mg", 0.0926, 0.5223, 0.7724], ["O", 0.5305, 0.3457, 0.9148], ["Si", 0.3218, 0.1411, 0.6733], ["O", 0.9734, 0.3576, 0.743], ["O", 0.7852, 0.4755, 0.8197], ["Mg", 0.8466, 0.4876, 0.9458], ["O", 0.4522, 0.1562, 0.7926], ["O", 0.1877, 0.0076, 0.6842], ["O", 0.6962, 0.8554, 0.7316], ["O", 0.813, 0.0275, 0.7745], ["O", 0.1642, 0.0024, 0.9191], ["Mg", 0.0142, 0.3453, 0.6543], ["Mg", 0.0292, 0.8063, 0.8078], ["O", 0.8007, 0.5311, 0.7349], ["Mg", 0.6328, 0.2665, 0.8152], ["O", 0.0514, 0.5262, 0.6349], ["Mg", 0.5726, 0.6129, 0.7131], ["Mg", 0.6456, 0.4998, 0.65], ["O", 0.0138, 0.3612, 0.8013], ["Mg", 0.8847, 0.17, 0.8059], ["Si", 0.517, 0.9539, 0.8987], ["O", 0.4657, 0.437, 0.7364], ["O", 0.7218, 0.6276, 0.7866], ["Si", 0.844, 0.9654, 0.7463], ["Mg", 0.6812, 0.1779, 0.9426], ["Si", 0.7947, 0.8253, 0.6461], ["Mg", 0.1563, 0.0038, 0.7473], ["O", 0.9181, 0.8944, 0.8165], ["O", 0.3717, 0.192, 0.9598], ["O", 0.1687, 0.8045, 0.6359], ["O", 0.651, 0.3316, 0.9622], ["O", 0.811, 0.507, 0.8756], ["Mg", 0.3367, 0.9957, 0.9406], ["O", 0.6591, 0.8282, 0.6304], ["Mg", 0.8252, 0.9858, 0.9373]]}, "definitions": "The barrier for holes is the channel's valence edge less the insulator's, and that for electrons is the insulator's conduction edge less the channel's. By our own rule, the glass's valence edge passes over one filled level for every 20 anions, which in oxides usually puts it 0.2 to 0.7 eV under the highest, and with nitrogen can put it further. Its conduction edge passes over up to as many empty levels that are spread over fewer than ten atoms.", "run_times": ["r²SCAN and HSE06 on the channel's crystal (4 atoms): 11 s on 16 vCPUs (Intel Xeon).", "melt, quench and vibrations of the glass with PET-MAD, 6 runs (124 atoms): 2,793 to 3,827 s each on 4 vCPUs (AMD EPYC).", "r²SCAN relaxation of the glass in the DFT code, 6 runs (124 atoms): 147 to 289 s each on 16 vCPUs (AMD EPYC, Intel Xeon).", "levels of the glass in the DFT code, once with HSE06 and twice with dielectric-dependent PBE0, 6 runs (124 atoms): 283 to 440 s each on 16 vCPUs (AMD EPYC, Intel Xeon).", "melt and quench of the insulator on the channel with PET-MAD, 10 runs (308 atoms): 787 to 2,483 s each on 16 vCPUs (AMD EPYC, Intel Xeon).", "r²SCAN relaxation of the stack in the DFT code, 10 runs (398 atoms): 310 to 1,416 s each on 16 vCPUs (AMD EPYC, Intel Xeon)."]}